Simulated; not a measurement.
{"formula": "Na6O(AsO4)Cl", "space_group": "F-43m", "property": "effective masses", "method": {"name": "r²SCAN without spin–orbit coupling or phonons, as the bare bands' conductivity masses, averaged over each edge's carriers at 300 K", "program": "The DFT code and BoltzTraP2 26.3.1", "known_error": "We have no test on bands as narrow as its holes', whose masses depend strongly on the functional, and whose real carriers often hop as small polarons, while in our tests the electrons' masses of 12 semiconductors were 8% off HSE06's."}, "notes": ["The distance to the next band is the least at one k-point, among the states within 0.1 eV of the edge.", "Values are capped at 50 mₑ. A heavier mass is only rough, and the interpolation's noise can make it far too light.", "The remaining notes are on the crystal's structure and ground state.", "The gap in r²SCAN is typically 20 to 30% too narrow, by our tests."], "caution": "Some of these results are doubtful; see the notes after them.", "values": {"electron_mass_mₑ": 0.45, "electron_density_of_states_mass_mₑ": 0.44, "effective_density_of_conduction_states_at_300_K_per_cm3": 7.4e+18, "conduction_bottom_at": "Γ", "distance_to_the_next_conduction_band_eV": 2.95, "hole_mass_mₑ": "over 50", "hole_density_of_states_mass_mₑ": "over 50", "valence_top_at": "W", "distance_to_the_next_valence_band_eV": 0.0}, "structure": {"cell": {"a": 9.506}, "sites": [["Na", "24f", 0.235, 0, 0], ["As", "4c", 0.25, 0.25, 0.25], ["O", "4a", 0, 0, 0], ["O", "16e", 0.353, 0.353, 0.353], ["Cl", "4d", 0.75, 0.75, 0.75]], "relaxed_in": "r²SCAN", "starting_structure": "a calculated one, made by putting other elements into a structure from the Materials Project or the Crystallography Open Database and relaxing it with the learned potential PET-OMat"}, "ground_state": {"method": "r²SCAN", "program": "dft", "energy_above_hull_meV_per_atom": 19, "magnetic_order": "none"}, "notes_on_the_results": {"notes": ["Holes, whose edge lies at W: 110 mₑ in all directions. Their density-of-states mass, with all bands and valleys, is 58 mₑ. At the edge's own wavevector, the next band lies 0.04 eV lower. Among the states within 0.1 eV of the edge, that vertical distance falls to zero.", "A check of the slopes at some points suggests that the interpolation makes the holes about 7% too light."]}, "run_times": {"this_property": ["r²SCAN single point with band energies, 4 runs (13 atoms, 4×4×4 k-mesh): from 12 s (bands at 16 k-points) to 25 s (bands at 62 k-points) on 4 vCPUs (Intel Xeon), summing to 62 s.", "r²SCAN single point with band energies, 2 runs (13 atoms, 4×4×4 k-mesh, bands at 320 k-points): 17 to 28 s each on 16 vCPUs (Intel Xeon).", "BoltzTraP2, band interpolation and Boltzmann transport (13 atoms, 4 bands, 72 irreducible k-points): 6 s on 4 vCPUs (Intel Xeon).", "Together these used 17 vCPU-minutes."]}}